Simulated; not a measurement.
{"formula": "Ba2GeO4", "space_group": "P2_1/c", "property": "point defect", "of": {"defect": "Cl on O's site", "site": ["O", "4e", 0.299, 0.5074, 0.073]}, "method": {"name": "HSE06 supercell at one k-point, with the atoms held where r²SCAN left them after a search in PBEsol, and corrected for its size", "program": "VASP 6.6.1, with our DFT code for the band gap and the permittivities, and pydefect 0.10.1 for the correction"}, "notes": ["Only the nearest neighbours are listed, so longer bonds may be left out.", "The remaining notes are on the crystal's structure and ground state.", "The gap in r²SCAN is typically 20 to 30% too narrow, by our tests."], "caution": "Some of these results are doubtful; see the notes after them.", "values": {"host_band_gap_eV": 5.83, "stable_charges": [1, -1], "transition_levels": [{"charges": "+1/-1", "above_valence_band_eV": 4.17, "below_conduction_band_eV": 1.66}]}, "structure": {"cell": {"a": 6.01, "b": 7.61, "c": 11.832, "beta": 118.13}, "sites": [["Ba", "4e", 0.0355, -0.0012, 0.3028], ["Ba", "4e", 0.3192, 0.658, 0.5793], ["Ge", "4e", 0.336, 0.2209, 0.5805], ["O", "4e", 0.1459, 0.1805, 0.1399], ["O", "4e", 0.231, 0.1826, 0.9269], ["O", "4e", 0.299, 0.5074, 0.073], ["O", "4e", 0.3457, 0.7222, 0.3249]], "relaxed_in": "r²SCAN", "starting_structure": "a calculated one from the Alexandria database"}, "ground_state": {"method": "r²SCAN", "program": "our DFT code", "energy_above_hull_meV_per_atom": 0, "magnetic_order": "none"}, "notes_on_the_results": {"notes": ["Charges from +1 to −1 were calculated, in a supercell of 56 atoms whose images lie 9.7 Å apart. There, at one mean-value k-point, away from Γ, VASP relaxed 13 defect structures with PBEsol, and then, with r²SCAN, the best at each charge that the defect held. A relaxation stops, often at its first step in the second functional, once it is predicted to gain under 4 meV more in the first or 8 meV in the second, and that gain is counted. One that runs out of steps may have up to 50 meV left. The size correction (after Kumagai and Oba) uses a static permittivity of 13 to 21 by axis. Of three sites it is on the one that is lowest at a charge of +1, by 0.00 and 0.10 eV in PBEsol. Its other charges were started only there, and on another site its levels may differ. Of the four sites that O has, only three were calculated.", "VASP then ran HSE06 on three of the defect's structures and on the perfect cell, with the atoms held. Those are the states that were stable in r²SCAN or might become so, and the hybrid hasn't tested any other charge. The valence-band top is the perfect cell's highest level, moved by r²SCAN's step from its k-point to the true top, and the gap of 5.8 eV is HSE06's by our DFT code.", "As the Fermi level rises through the gap, the defect's charge goes from +1 to −1. (+1/−1) lies 4.17 eV above the valence-band top and 1.66 eV below the conduction-band bottom. It takes more than one electron at once (negative U), and there the charge 0 lies 0.21 eV higher.", "Counting from the valence-band top, the study from r²SCAN's energies, in the same gap, has (+1/−1) at 4.17 eV.", "At a charge of +1, it has 1 Ge at 2.21 Å and 2 Ba at 2.86 to 3.18 Å, where O had 1 Ge at 1.75 Å and 2 Ba at 2.55 to 3.00 Å, and lies 0.5 Å off the site. At a charge of −1, it has 2 Ge at 2.68 to 3.10 Å, 4 Ba at 2.79 to 3.10 Å and 3 O at 2.81 to 3.12 Å, where O had 1 Ge at 1.75 Å, 2 Ba at 2.55 to 3.00 Å and 1 O at 2.88 Å, and lies 1.2 Å off the site.", "At a charge of −1 at least one starting structure didn't settle, or rearranged the whole cell, and is left out.", "HSE06 often makes so wide a gap too narrow, by a few tenths of an eV or, in the widest, by over 2 eV, so levels may lie further from one edge or both than is given, and one just inside the true gap may be missed."], "on_the_method": {"known_error": "Twenty donors' levels were 0.13 eV from measured ones on average, but the eight deeper than 0.1 eV were 0.3 off and the worst 1.2."}}, "run_times": {"this_property": ["Our DFT code, r²SCAN single point (28 atoms, 24 k-points): 15 s on 4 vCPUs (AMD EPYC).", "Our DFT code, HSE06 single point with band energies (28 atoms, 12 k-points, bands at 1 k-point): 2.2 min on 16 vCPUs (AMD EPYC).", "Our DFT code, r²SCAN single point with band energies (28 atoms, 40 k-points, bands at 4 k-points): 11 s on 16 vCPUs (AMD EPYC).", "Our DFT code, r²SCAN DFPT Γ-point phonons, permittivity and Born charges with their ground state (28 atoms, 24 k-points, further k-points of its own for the field's response): 2.0 min on 16 vCPUs (AMD EPYC).", "pydefect, finite-size charge corrections, 14 runs: 2 to 3 s each on 4 vCPUs, summing to 29 s.", "Its runs, timed or not, include those on the perfect crystal, and the semilocal search for the defect's structures."]}}